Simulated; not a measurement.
{"formula": "Cr", "space_group": "Im-3m", "property": "the elastic constants, and the bulk, shear and Young's moduli", "method": {"name": "small strains, starting from the crystal as relaxed in MS2", "program": "VASP 6.6.1", "run_in": "MS2", "as_run": ["VASP strained the relaxed crystal, in MS2."], "in_general": "The cell is strained slightly along each independent direction, its atoms are relaxed, and the elastic constants are read from the stresses, in the ground state's own method and magnetic order. The moduli are Hill's means for a dense polycrystal at 0 K. They say how a perfect crystal gives at first, and nothing of when it yields or breaks. Our DFT code, VASP or ABINIT gives the forces and stresses, and our own scripts fit the constants to them. Outside our DFT code they also relax the atoms, and they correct VASP's stress for its cutoff.", "caveats": ["In our tests on magnetic metals, MS2's runs in VASP on one structure settled in states up to 0.17 eV per atom apart."]}, "notes": ["VASP strained the relaxed crystal, in MS2."], "structure": {"cell": {"a": 2.895}, "sites": [["Cr", "2a", 0, 0, 0]], "relaxed_in": "MS2", "starting_structure": "a measured one from the Crystallography Open Database"}, "values": {"bulk_modulus_in_GPa": 155, "shear_modulus_in_GPa": 146, "Young's_modulus_in_GPa": 333}, "notes_on_the_results": {"notes": ["Elastic constants in GPa (atoms relaxed under strains of about 2%): C₁₁ = 396, C₁₂ = 34.6, C₄₄ = 126.", "A polycrystal, by Hill's mean: bulk modulus 155 GPa, shear modulus 146 GPa, Young's modulus 333 GPa, Poisson's ratio 0.14."]}, "run_times": {"this_calculation": ["The learned potential PET-OMat, finite-difference Hessian to precondition DFT's relaxation, 3 runs (2 atoms): 1 s each on 4 vCPUs (AMD EPYC), summing to 3 s.", "VASP, MS2 relaxation in a fixed cell for the elastic constants, 2 runs (2 atoms, 28×28×28 k-mesh, spin-polarised, 1 step): 7.0 to 9.8 min each on 32 vCPUs (AMD EPYC).", "VASP, MS2 relaxation in a fixed cell for the elastic constants (2 atoms, 28×28×28 k-mesh, spin-polarised, 1 step): 2.6 min on 16 vCPUs (AMD EPYC).", "Together these used 9.6 vCPU-hours."]}}